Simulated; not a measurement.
{"formula": "VMoCo6", "space_group": "P-6m2", "property": "orbital make-up of the electronic states", "method": {"name": "r²SCAN, with Löwdin's projections of the states", "program": "our DFT code", "known_error": "In our tests on 61 crystals, our DFT code and VASP agreed within 0.05 eV on a centre and 1 point on a share nine times in ten, but another choice of orbitals often changes a share by 10 to 60% of itself, and typically moves a centre by 0.1 eV, or by 0.3 for an early metal's d and 0.7 for a metal's p."}, "notes": ["Our DFT code projects the states on free atoms' orbitals, made orthogonal by Löwdin's method, and our own script averages over energy, so counts and shares are approximate.", "A shell's centre is the mean energy of the middle 80% of its filled states, over all its element's atoms, and its marks are the means around their 10% and 90% points. Its count includes its share of the bonds, so a formally empty shell has one too.", "Energies are from the Fermi level, and states are counted down to −12 eV, or −17 for V 3d and Mo 4d. A shell may have gaps between its marks, so its centre is a mean and needn't be a level. Weight in a distant band can pull a mark far out, and the centre too.", "Densities of states are of both spins, and are converged to about 5%, except beside narrow peaks and in dips. Those at the Fermi level are averaged over about 0.1 eV, so beside a steep edge they take in its tail.", "The rest of the states lies in shells that aren't named, such as most elements' outer s, or in no orbital, as between the atoms. Most metals' empty p shells aren't projected on, so their neighbours' counts and shares take in part of that weight.", "The remaining notes are on the crystal's structure and ground state.", "r²SCAN puts the magnetic metals Cr, Fe and Co too low in energy beside many of their compounds, so one that has been made can seem unstable, most of all where that element is among its competing phases.", "r²SCAN can give a metal moments that are too large, or that the real one lacks, and can choose the wrong order."], "structure": {"cell": {"a": 5.024, "c": 4.037}, "sites": [["V", "1a", 0, 0, 0], ["Mo", "1d", "1/3", "2/3", 0.5], ["Co", "3j", 0.5047, 0.4953, 0], ["Co", "3k", 0.8306, 0.1694, 0.5]], "relaxed_in": "r²SCAN", "starting_structure": "a guess, made by putting other elements into a structure that a learned potential had relaxed, and scaling its cell"}, "values": {"filled_shells": {"V 3d": {"electrons_per_atom": 3.9, "centre_eV": -2.55, "lower_mark_eV": -4.7, "upper_mark_eV": -0.8}, "Mo 4d": {"electrons_per_atom": 5.4, "centre_eV": -3.63, "lower_mark_eV": -5.4, "upper_mark_eV": -1.2}, "Co 3d": {"electrons_per_atom": 7.9, "centre_eV": -2.25, "lower_mark_eV": -4.3, "upper_mark_eV": -0.7}}, "states_at_the_fermi_level_per_eV_per_atom": 0.33, "mean_states_per_eV_per_atom_in_ranges_from_the_fermi_level": {"−1.5 to 0 eV": 1.53, "−0.3 to 0 eV": 0.45, "0 to 0.3 eV": 0.66, "0 to 1.5 eV": 1.17}, "shares_at_the_fermi_level_percent": {"Co 3d": 71, "Mo 4d": 9, "V 3d": 7, "the rest": 14}, "states_at_the_fermi_level_per_eV_per_atom_of_its_element": {"V 3d": 0.18, "Mo 4d": 0.24, "Co 3d": 0.31}}, "ground_state": {"method": "r²SCAN", "program": "our DFT code", "energy_above_hull_meV_per_atom": 92, "magnetic_order": "ferrimagnetic"}, "notes_on_the_results": {"notes": ["Within 1.5 eV of the Fermi level the density of states, per eV and atom and averaged over about 0.1 eV, is highest (2.18) at −1.05 eV. Within 1.5 eV of the Fermi level it is lowest (0.29) at −0.05 eV."]}, "run_times": {"this_property": ["Our DFT code, r²SCAN single point with density of states (8 atoms, 576 k-points, 3,600-point k-mesh for the density of states, spin-polarised): 1.9 min on 16 vCPUs (Intel Xeon)."]}}